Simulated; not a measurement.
{"formula": "Ba2LaTaO6", "space_group": "P2_1/c", "property": "infrared spectrum", "method": {"name": "r²SCAN, from the harmonic vibrations at Γ and the Born charges", "program": "dft", "known_error": "In our tests of r²SCAN on 200 measured infrared and Raman lines of 41 crystals, half of the frequencies were within 1.6% and nine in ten within 7%, soft ones worst, but no intensity was compared with a measurement."}, "notes": ["By symmetry, the optical modes are 12Ag + 12Bg, seen in Raman spectra alone; and 17Au + 16Bu, seen in infrared spectra alone.", "Only a few kinds of bond are examined in naming a mode's motion, so it may also stretch others.", "The lines are at their harmonic, transverse frequencies. Stability away from Γ wasn't calculated. Intensities are areas, averaged over directions and for a mole of the formula as it's written. A relative one has the largest as 100, and is null where symmetry forbids the line. Brackets give the direction of the field that is absorbed. Only the main shares of the kinetic energy are given.", "The values leave out spin–orbit coupling.", "The remaining notes are on the crystal's structure and ground state.", "In a wide-gap oxide of Ti, V, Nb, Ta, Mo or W, the gap in r²SCAN is typically 0 to 15% below the measured edge of absorption, by our tests."], "caution": "Some of these results are doubtful; see the notes after them.", "values": {"infrared_active_lines": 33, "strongest_line_cm-1": 469, "its_intensity_km_per_mol": 1558, "total_intensity_km_per_mol": 12155, "highest_polar_longitudinal_frequency_cm-1": 659, "lines": [{"frequency_cm-1": 19, "symmetry": "Ag", "relative_intensity": null, "raman_active": true, "kinetic_energy": "Ba 56%, O 44%"}, {"frequency_cm-1": 54, "symmetry": "Bu (⊥ b)", "relative_intensity": 0, "raman_active": false, "kinetic_energy": "Ba 73%, La 18%"}, {"frequency_cm-1": 62, "symmetry": "Au (∥ b)", "relative_intensity": 0, "raman_active": false, "kinetic_energy": "Ba 65%"}, {"frequency_cm-1": 64, "symmetry": "Bg", "relative_intensity": null, "raman_active": true, "kinetic_energy": "O 92%", "motion": "turns TaO₆ groups"}, {"frequency_cm-1": 68, "symmetry": "Bg", "relative_intensity": null, "raman_active": true, "kinetic_energy": "O 72%, Ba 28%", "motion": "turns TaO₆ groups"}, {"frequency_cm-1": 80, "symmetry": "Au (∥ b)", "relative_intensity": 1, "raman_active": false, "kinetic_energy": "Ba 77%"}, {"frequency_cm-1": 87, "symmetry": "Bu (⊥ b)", "relative_intensity": 0, "raman_active": false, "kinetic_energy": "Ta 54%, La 17%, O 16%", "motion": "shifts TaO₆ groups"}, {"frequency_cm-1": 88, "symmetry": "Au (∥ b)", "relative_intensity": 36, "raman_active": false, "kinetic_energy": "Ba 51%, O 31%"}, {"frequency_cm-1": 89, "symmetry": "Bg", "relative_intensity": null, "raman_active": true, "kinetic_energy": "Ba 96%"}, {"frequency_cm-1": 94, "symmetry": "Au (∥ b)", "relative_intensity": 0, "raman_active": false, "kinetic_energy": "Ta 44%, Ba 25%, La 24%"}, {"frequency_cm-1": 98, "symmetry": "Ag", "relative_intensity": null, "raman_active": true, "kinetic_energy": "Ba 96%"}, {"frequency_cm-1": 99, "symmetry": "Au (∥ b)", "relative_intensity": 0, "raman_active": false, "kinetic_energy": "La 44%, Ta 42%"}, {"frequency_cm-1": 102, "symmetry": "Ag", "relative_intensity": null, "raman_active": true, "kinetic_energy": "Ba 75%, O 25%"}, {"frequency_cm-1": 104, "symmetry": "Bu (⊥ b)", "relative_intensity": 25, "raman_active": false, "kinetic_energy": "Ba 56%, O 20%, Ta 18%"}, {"frequency_cm-1": 105, "symmetry": "Bg", "relative_intensity": null, "raman_active": true, "kinetic_energy": "Ba 65%, O 35%"}, {"frequency_cm-1": 115, "symmetry": "Bg", "relative_intensity": null, "raman_active": true, "kinetic_energy": "Ba 92%"}, {"frequency_cm-1": 116, "symmetry": "Ag", "relative_intensity": null, "raman_active": true, "kinetic_energy": "Ba 66%, O 34%"}, {"frequency_cm-1": 118, "symmetry": "Bu (⊥ b)", "relative_intensity": 12, "raman_active": false, "kinetic_energy": "Ba 58%, Ta 21%"}, {"frequency_cm-1": 146, "symmetry": "Bu (⊥ b)", "relative_intensity": 3, "raman_active": false, "kinetic_energy": "La 50%, O 41%"}, {"frequency_cm-1": 149, "symmetry": "Au (∥ b)", "relative_intensity": 40, "raman_active": false, "kinetic_energy": "La 59%, O 32%"}, {"frequency_cm-1": 149, "symmetry": "Bu (⊥ b)", "relative_intensity": 58, "raman_active": false, "kinetic_energy": "La 61%, O 32%"}, {"frequency_cm-1": 152, "symmetry": "Ag", "relative_intensity": null, "raman_active": true, "kinetic_energy": "O 95%", "motion": "turns TaO₆ groups"}, {"frequency_cm-1": 157, "symmetry": "Au (∥ b)", "relative_intensity": 0, "raman_active": false, "kinetic_energy": "La 41%, Ta 30%, O 28%"}, {"frequency_cm-1": 163, "symmetry": "Bu (⊥ b)", "relative_intensity": 74, "raman_active": false, "kinetic_energy": "La 57%, O 35%"}, {"frequency_cm-1": 174, "symmetry": "Au (∥ b)", "relative_intensity": 4, "raman_active": false, "kinetic_energy": "O 77%", "motion": "bends TaO₆ groups"}, {"frequency_cm-1": 176, "symmetry": "Au (∥ b)", "relative_intensity": 2, "raman_active": false, "kinetic_energy": "O 52%, La 36%"}, {"frequency_cm-1": 192, "symmetry": "Bu (⊥ b)", "relative_intensity": 1, "raman_active": false, "kinetic_energy": "O 92%", "motion": "bends TaO₆ groups"}, {"frequency_cm-1": 201, "symmetry": "Au (∥ b)", "relative_intensity": 17, "raman_active": false, "kinetic_energy": "O 92%", "motion": "bends TaO₆ groups"}, {"frequency_cm-1": 201, "symmetry": "Ag", "relative_intensity": null, "raman_active": true, "kinetic_energy": "O 98%", "motion": "turns TaO₆ groups"}, {"frequency_cm-1": 207, "symmetry": "Bg", "relative_intensity": null, "raman_active": true, "kinetic_energy": "O 92%", "motion": "turns TaO₆ groups"}, {"frequency_cm-1": 223, "symmetry": "Au (∥ b)", "relative_intensity": 6, "raman_active": false, "kinetic_energy": "O 76%, Ta 15%", "motion": "bends TaO₆ groups"}, {"frequency_cm-1": 231, "symmetry": "Bu (⊥ b)", "relative_intensity": 12, "raman_active": false, "kinetic_energy": "O 83%", "motion": "bends TaO₆ groups"}, {"frequency_cm-1": 243, "symmetry": "Au (∥ b)", "relative_intensity": 49, "raman_active": false, "kinetic_energy": "Ta 53%, O 34%", "motion": "bends TaO₆ groups"}, {"frequency_cm-1": 248, "symmetry": "Bu (⊥ b)", "relative_intensity": 18, "raman_active": false, "kinetic_energy": "O 82%", "motion": "bends TaO₆ groups"}, {"frequency_cm-1": 251, "symmetry": "Bu (⊥ b)", "relative_intensity": 77, "raman_active": false, "kinetic_energy": "Ta 47%, O 41%", "motion": "bends TaO₆ groups"}, {"frequency_cm-1": 267, "symmetry": "Bu (⊥ b)", "relative_intensity": 68, "raman_active": false, "kinetic_energy": "O 67%, Ta 25%", "motion": "bends TaO₆ groups"}, {"frequency_cm-1": 283, "symmetry": "Bu (⊥ b)", "relative_intensity": 1, "raman_active": false, "kinetic_energy": "O 48%, Ta 34%", "motion": "bends TaO₆ groups"}, {"frequency_cm-1": 308, "symmetry": "Au (∥ b)", "relative_intensity": 0, "raman_active": false, "kinetic_energy": "O 66%, Ta 23%", "motion": "bends TaO₆ groups"}, {"frequency_cm-1": 332, "symmetry": "Ag", "relative_intensity": null, "raman_active": true, "kinetic_energy": "O 100%", "motion": "bends TaO₆ groups"}, {"frequency_cm-1": 359, "symmetry": "Bg", "relative_intensity": null, "raman_active": true, "kinetic_energy": "O 99%", "motion": "bends TaO₆ groups"}, {"frequency_cm-1": 363, "symmetry": "Bg", "relative_intensity": null, "raman_active": true, "kinetic_energy": "O 99%", "motion": "bends TaO₆ groups"}, {"frequency_cm-1": 368, "symmetry": "Ag", "relative_intensity": null, "raman_active": true, "kinetic_energy": "O 100%", "motion": "bends TaO₆ groups"}, {"frequency_cm-1": 384, "symmetry": "Ag", "relative_intensity": null, "raman_active": true, "kinetic_energy": "O 100%", "motion": "bends TaO₆ groups"}, {"frequency_cm-1": 390, "symmetry": "Au (∥ b)", "relative_intensity": 0, "raman_active": false, "kinetic_energy": "O 79%", "motion": "bends TaO₆ groups"}, {"frequency_cm-1": 415, "symmetry": "Bg", "relative_intensity": null, "raman_active": true, "kinetic_energy": "O 100%", "motion": "bends TaO₆ groups"}, {"frequency_cm-1": 454, "symmetry": "Au (∥ b)", "relative_intensity": 0, "raman_active": false, "kinetic_energy": "O 98%", "motion": "stretches Ta–O antisymmetrically"}, {"frequency_cm-1": 463, "symmetry": "Bu (⊥ b)", "relative_intensity": 9, "raman_active": false, "kinetic_energy": "O 99%", "motion": "stretches Ta–O antisymmetrically"}, {"frequency_cm-1": 466, "symmetry": "Bu (⊥ b)", "relative_intensity": 80, "raman_active": false, "kinetic_energy": "O 99%", "motion": "stretches Ta–O antisymmetrically"}, {"frequency_cm-1": 469, "symmetry": "Au (∥ b)", "relative_intensity": 100, "raman_active": false, "kinetic_energy": "O 99%", "motion": "stretches Ta–O antisymmetrically"}, {"frequency_cm-1": 483, "symmetry": "Au (∥ b)", "relative_intensity": 0, "raman_active": false, "kinetic_energy": "O 97%", "motion": "stretches Ta–O antisymmetrically"}, {"frequency_cm-1": 483, "symmetry": "Bu (⊥ b)", "relative_intensity": 86, "raman_active": false, "kinetic_energy": "O 99%", "motion": "stretches Ta–O antisymmetrically"}, {"frequency_cm-1": 526, "symmetry": "Ag", "relative_intensity": null, "raman_active": true, "kinetic_energy": "O 100%", "motion": "stretches Ta–O antisymmetrically"}, {"frequency_cm-1": 530, "symmetry": "Bg", "relative_intensity": null, "raman_active": true, "kinetic_energy": "O 100%", "motion": "stretches Ta–O antisymmetrically"}, {"frequency_cm-1": 532, "symmetry": "Ag", "relative_intensity": null, "raman_active": true, "kinetic_energy": "O 100%", "motion": "stretches Ta–O antisymmetrically"}, {"frequency_cm-1": 668, "symmetry": "Bg", "relative_intensity": null, "raman_active": true, "kinetic_energy": "O 100%", "motion": "stretches Ta–O antisymmetrically"}, {"frequency_cm-1": 769, "symmetry": "Bg", "relative_intensity": null, "raman_active": true, "kinetic_energy": "O 100%", "motion": "stretches Ta–O symmetrically"}, {"frequency_cm-1": 783, "symmetry": "Ag", "relative_intensity": null, "raman_active": true, "kinetic_energy": "O 100%", "motion": "stretches Ta–O symmetrically"}]}, "structure": {"cell": {"a": 6.165, "b": 6.097, "c": 10.537, "beta": 125.15}, "sites": [["Ba", "4e", 0.2585, 0.0067, 0.752], ["La", "2a", 0, 0, 0], ["Ta", "2d", 0.5, 0, 0.5], ["O", "4e", 0.2029, 0.0045, 0.2737], ["O", "4e", 0.3053, 0.7222, 0.0387], ["O", "4e", 0.3227, 0.2395, 0.5391]], "relaxed_in": "r²SCAN", "starting_structure": "a calculated one from the Materials Project"}, "ground_state": {"method": "r²SCAN", "program": "dft", "energy_above_hull_meV_per_atom": 0, "magnetic_order": "none"}, "notes_on_the_results": {"notes": ["The second strongest line, at 483 cm⁻¹, is 86% as strong as the strongest, so a small error could make them change places.", "The Born charges, as means over directions and each element's atoms, are 2.69 for Ba, 4.73 for La, 6.86 for Ta and −2.83 for O. A line's dipole needn't follow from the mean Born charges, since their principal values run from −4.67 to −1.79 for O.", "The lowest vibration at Γ, at 19 cm⁻¹, is too near zero to tell whether the crystal would distort."]}, "run_times": {"this_property": ["r²SCAN DFPT Γ-point phonons, permittivity and Born charges with their ground state (20 atoms, 36 k-points, further k-points of its own for the field's response): 80 s on 16 vCPUs (AMD EPYC)."]}}